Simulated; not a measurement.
{"formula": "W3Mn", "space_group": "Pm-3n", "property": "magnetocrystalline anisotropy and orbital moments", "method": {"name": "r²SCAN with spin–orbit coupling, by second variation with a local stand-in for r²SCAN's exchange–correlation kernel in the spins' response", "program": "dft", "known_error": "We haven't tested its orbital moments against measurements."}, "notes": ["In the calculated order, spins are opposed in half of the Mn–Mn pairs at 4.29 Å and in all at 4.95 Å. The real crystal's pattern can be another.", "Orbital moments are means over a site's atoms, within atomic spheres, in second variation, and positive where parallel to the atom's spin.", "The finest k-mesh has 216 points, with 137 empty bands and a smearing of 0.1 eV.", "The remaining notes are on the crystal's structure and ground state.", "r²SCAN can give a metal moments that are too large, or that the real one lacks, and can choose the wrong order."], "structure": {"cell": {"a": 4.949}, "sites": [["W", "6c", 0.25, 0, 0.5], ["Mn", "2a", 0, 0, 0]], "relaxed_in": "r²SCAN", "starting_structure": "a calculated one from the Alexandria database"}, "values": {"anisotropy_constant_MJ_per_m3": null, "orbital_moments_μB": {"spins along a": {"Mn": 0.066}}}, "ground_state": {"method": "r²SCAN", "program": "dft", "energy_above_hull_meV_per_atom": 139, "magnetic_order": "antiferromagnetic"}, "notes_on_the_results": {"notes": ["Spin–orbit coupling is added to the collinear state by second variation. In r²SCAN the spin moments within atomic spheres are Mn ±2.87 μB.", "The crystal and its order are cubic, so to second order in the coupling no direction is favoured. The fourth-order constant that is left isn't calculated. In a metal it is usually some hundredths of a MJ/m³, but can be much more where an atom has a large orbital moment."]}, "run_times": {"this_property": ["r²SCAN single point with force-theorem magnetic anisotropy (16 atoms, 6×6×6 k-mesh, spin-polarised): 58 s on 16 vCPUs (Intel Xeon)."]}}